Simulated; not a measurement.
{"formula": "RhVSe4", "space_group": "P-1", "property": "magnetic ground state among collinear orders", "method": {"name": "r²SCAN+rVV10", "program": "dft", "known_error": "On metals of V to Ni other than oxides and halides in our tests, it told rightly whether a magnet has a net moment or is an antiferromagnet in 82 of 96, made strong magnets' net moments 14% too large on average, and gave moments to 13 of 22 that have no magnetic order. Its competing phases and elements may have used any of our builds. Put on one zero, their energies agreed within 0.13 meV per atom in nine of ten, but about one magnetic run in fifty ended in another state."}, "notes": ["The moments are spins alone, and a site's is that within a sphere whose radius is about 0.4 of its atom's shortest bond.", "A label such as Se1 counts that element's sites, in the structure's order.", "The polarisation is averaged over about 0.1 eV.", "Moments that are too large can reverse the polarisation's sign, as they do in iron.", "In our tests, without rVV10, r²SCAN made most magnetic metals' net moments too large, a few by over half. A weak moment can be several times too large, and even a large one may not be real.", "Without a U, r²SCAN+rVV10 can turn an insulating sulfide or selenide with moments into a metal, as r²SCAN did GaV₄S₈ in our tests, though most such metals had no gap in HSE06 either."], "caution": "Some of these results are doubtful; see the notes after them.", "values": {"magnetic_order": "ferromagnetic", "kind_of_order_is_decided_in_this_method": false, "net_moment_μB_per_formula_unit": 0.79, "magnetisation_T": 0.076, "site_moments_μB": {"Rh": -0.04, "V": 1.12, "Se1": -0.1, "Se2": -0.07}, "spin_polarisation_at_fermi_level_percent": 20, "list_of_orders_from_another_structure_or_filling": [{"order": "spins opposed in none of the V–V pairs at 3.51 Å, none at 6.04 Å and all at 6.63 Å", "energy_meV_per_magnetic_atom": -4.2}, {"order": "spins opposed in none of the V–V pairs at 3.51 Å, none at 6.04 Å and half at 6.63 Å", "energy_meV_per_magnetic_atom": -2.3}, {"order": "parallel spins", "energy_meV_per_magnetic_atom": 0}, {"order": "spins opposed in all of the V–V pairs at 3.51 Å, all at 6.04 Å and half at 6.63 Å", "energy_meV_per_magnetic_atom": 13.5}]}, "structure": {"cell": {"a": 3.536, "b": 5.901, "c": 6.702, "alpha": 64.04, "beta": 74.76, "gamma": 85.67}, "sites": [["Rh", "1a", 0, 0, 0], ["V", "1e", 0.5, 0.5, 0], ["Se", "2i", 0.1266, 0.4602, 0.7442], ["Se", "2i", 0.3711, 0.0394, 0.2531]], "relaxed_in": "r²SCAN+rVV10", "starting_structure": "a calculated one from the Alexandria database"}, "ground_state": {"method": "r²SCAN+rVV10", "program": "dft", "energy_above_hull_meV_per_atom": 103}, "notes_on_the_results": {"notes": ["By their coarse meshes of k-points, the list's energies can be several meV off.", "The runs in the list of orders had another structure, spin state or filling of the orbitals than the ground state, so their energies don't measure the coupling of its spins.", "The crystal's relaxation began in space group C2/m with 6 atoms in the primitive cell, and didn't keep that symmetry.", "Another structure of this formula, one built by analogy with a form of IrVSe₄, in space group Cm, lies 80 meV per atom below the crystal.", "The magnetic order is undecided, since an order that lay near or below parallel spins in rougher runs has no final run on this structure. The values are for the lowest that has one.", "This is the lowest state found from 14 collinear starts. The list's distances and energies, per V, are from rougher runs with fewer k-points, on the structure to which parallel spins first relaxed. With the two compared states relaxed and with the full k-points, the best other state (spins opposed in all of the pairs at 3.51 Å, all at 6.04 Å and half at 6.63 Å) lies 11.6 meV per V higher. The list leaves out further states, from +13.9 up.", "Parallel spins gain 24 meV per V by a distortion that changes the crystal's symmetry, to which an opposed order led.", "Another order, which lay 4.2 meV per V below parallel spins in the rougher runs, has no final run on this state's structure. So their lead may be smaller."]}}